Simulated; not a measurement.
{"formula": "BiSc2NbO8", "space_group": "Cmmm", "property": "Bader charges", "method": {"name": "r²SCAN, with Bader's analysis of the density", "program": "our DFT code", "known_error": "In our tests on over 100 crystals, our DFT code's and VASP's mean charges of an element differed by 0.01 e in the median, and by about 0.3 e at most, in perchlorates, where our DFT code's match a calculation with all the electrons."}, "notes": ["Sites are numbered by element in the order of the structure's list, and are given only where an element's atoms differ by 0.05 e or more.", "A Bader charge is not an oxidation state: in a salt it's usually smaller, and in an alloy it also counts how the atoms share the space.", "Our own script averages the atoms' charges, and gives any maximum of the density on a bond between two like atoms of a non-metal or metalloid to those atoms.", "The values leave out spin–orbit coupling."], "values": {"mean_charges_e": {"Bi": 2.65, "Sc": 2.15, "Nb": 2.93, "O": -1.24}, "charges_of_unlike_sites_e": {"O1": -1.2, "O2": -1.28, "O3": -1.23}, "mean_basin_volumes_Å3": {"Bi": 12.7, "Sc": 8.4, "Nb": 9.0, "O": 13.7}}, "structure": {"cell": {"a": 6.667, "b": 6.891, "c": 6.461}, "sites": [["Bi", "2a", 0, 0, 0], ["Sc", "4l", 0, 0.5, 0.258], ["Nb", "2d", 0, 0, 0.5], ["O", "4g", 0.3053, 0, 0], ["O", "4h", 0.2949, 0, 0.5], ["O", "8n", 0, 0.1912, 0.2631]], "relaxed_in": "r²SCAN", "starting_structure": "a calculated one from the Alexandria database"}, "ground_state": {"method": "r²SCAN", "program": "our DFT code", "energy_above_hull_meV_per_atom": 66, "magnetic_order": "none"}, "notes_on_the_results": {"notes": ["The remaining notes are on the crystal's structure and ground state.", "At its size, the gap in r²SCAN is typically 20 to 40% too narrow, by our tests, and can be under half the real one."]}, "run_times": {"this_property": ["Our DFT code, r²SCAN single point with Bader charges (12 atoms, 256 k-points): 15 s on 4 vCPUs (AMD EPYC)."]}}